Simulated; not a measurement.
{"formula": "TlLaP2S6", "space_group": "P2_1/c", "property": "relaxed structure and formation energy", "method": {"name": "r²SCAN+rVV10", "program": "our DFT code"}, "notes": ["A learned potential took the relaxation's first steps, and DFT finished it. No distortion of lower symmetry was looked for, except any that an order of spins or orbitals brings, so the crystal may be unstable against one.", "The values with spin–orbit coupling rest on a further run, with no atom moved. All the others leave it out. In our tests on six compounds, our DFT code and VASP differed by 0.01 eV per atom on average in the coupling's effect on the formation energy.", "The hull is built from a list of measured and predicted phases of these elements, in the same method. Most of those were relaxed by a learned potential and then loosely by DFT, which in a few left the potential's cell as it was.", "Without spin–orbit coupling, which lowers free atoms of Tl, Pb, Bi and Po, the cohesive energy is too high.", "A label such as P1 counts that element's sites, in the structure's order.", "Our list of phases has no other structure of this formula, so none was compared.", "The gap in r²SCAN+rVV10 is typically 20 to 30% too narrow, by our tests."], "structure": {"cell": {"a": 11.961, "b": 7.489, "c": 11.422, "beta": 109.94}, "sites": [["Tl", "4e", 0.1295, 0.0934, 0.3757], ["La", "4e", 0.3501, 0.6069, 0.5966], ["P", "4e", 0.2074, 0.6209, 0.2672], ["P", "4e", 0.3247, 0.1022, 0.7533], ["S", "4e", 0.1124, 0.5263, 0.3677], ["S", "4e", 0.1258, 0.7065, 0.0916], ["S", "4e", 0.2174, 0.2121, 0.1426], ["S", "4e", 0.3266, 0.692, 0.8621], ["S", "4e", 0.4077, 0.1887, 0.9306], ["S", "4e", 0.4426, 0.5132, 0.1823]], "relaxed_in": "r²SCAN+rVV10", "before_relaxation": {"source": "a calculated one from the Materials Project", "space_group": "P2_1/c", "cell": {"a": 12.164, "b": 7.58, "c": 11.529, "beta": 109.47}, "sites": [["Tl", "4e", 0.1265, 0.09, 0.3742], ["La", "4e", 0.3519, 0.6057, 0.5977], ["P", "4e", 0.2113, 0.6217, 0.271], ["P", "4e", 0.3271, 0.1004, 0.755], ["S", "4e", 0.1175, 0.5265, 0.3714], ["S", "4e", 0.1314, 0.71, 0.097], ["S", "4e", 0.2224, 0.2142, 0.1449], ["S", "4e", 0.3276, 0.692, 0.8653], ["S", "4e", 0.4089, 0.1872, 0.9309], ["S", "4e", 0.4441, 0.5159, 0.1853]]}}, "values": {"formation_energy_eV_per_atom": -1.008, "energy_above_hull_meV_per_atom": 0, "cohesive_energy_eV_per_atom": 4.22, "band_gap_eV": 2.82, "gap_is_direct": false, "least_direct_gap_eV": 2.92, "density_g_per_cm3": 4.13, "volume_Å3_per_atom": 24.05, "magnetic_order": "none", "formation_energy_with_spin_orbit_eV_per_atom": -0.991, "band_gap_with_spin_orbit_eV": 2.79, "least_direct_gap_with_spin_orbit_eV": 2.89, "dimensions_of_bonding": 3, "is_polar": false, "nearest_neighbours_Å": {"P–S": 2.0, "La–S": 3.0, "Tl–S": 3.21}, "neighbours": {"Tl": "8 S at 3.21 to 3.56 Å [3 more S at 4.24 to 4.34 Å]", "La": "9 S at 3.00 to 3.20 Å", "P1 and P2": "3 S at 2.00 to 2.04 Å and 1 P at 2.22 Å", "S1, S2 and S3": "1 P at 2.00 to 2.02 Å, 1 La at 3.01 to 3.20 Å and 2 Tl at 3.21 to 3.35 Å", "S4 and S5": "1 P at 2.03 Å, 2 La at 3.00 to 3.20 Å and 1 Tl at 3.23 to 3.56 Å", "S6": "1 P at 2.04 Å and 2 La at 3.01 and 3.09 Å"}, "shortest_distances_of_other_pairs_Å": {"La–P": 3.56, "Tl–P": 3.8}, "lowest_mixture_of_other_formulas": [{"formula": "Tl2LaP2S7", "space_group": "C2/m", "share_of_atoms": 0.4, "formation_energy_eV_per_atom": -0.929, "structure_is_from": "the Materials Project"}, {"formula": "TlLaP2S7", "space_group": "P2_1/c", "share_of_atoms": 0.367, "formation_energy_eV_per_atom": -0.931, "structure_is_by_analogy": true}, {"formula": "LaPS4", "space_group": "I4_1/acd", "share_of_atoms": 0.2, "formation_energy_eV_per_atom": -1.332, "structure_is_from": "the Materials Project"}, {"formula": "P", "share_of_atoms": 0.033}], "energy_above_that_mixture_meV_per_atom": -28}, "notes_on_the_results": {"notes": ["Through its 8 S, Tl shares a face with 1 La, edges with 1 Tl, 2 La and 2 P, and corners with 4 Tl, 3 La and 4 P. Through its 9 S, La shares a face with 1 Tl, edges with 2 Tl, 1 La and 3 P, and corners with 3 Tl, 4 La and 3 P. Through its 3 S, P1 shares edges with 1 Tl and 2 La, and corners with 3 Tl. Through its 3 S, P2 shares edges with 1 Tl and 1 La, and corners with 1 Tl and 3 La.", "The formation energy is relative to hcp Tl, double hcp La, black P (measured enthalpies usually start from red P or else from white P, which lies higher) and orthorhombic S₈.", "The relaxed crystal is itself among the listed phases, one from the Materials Project, and the Materials Project or the COD lists a sample in its space group.", "No moments survive from a start with parallel spins.", "The band gap is indirect, from a point near k = (0.51, 0.25, −0.04) to Γ. The least direct gap lies at a point near k = (0.44, 0.21, 0.06). Here k is in the reciprocal axes of the conventional cell."], "on_the_method": {"known_error": "On compounds with a large volume per atom in our tests, it missed measured formation enthalpies by 0.06 eV per atom and volumes by 1.7% on average. Its competing phases and elements may have used any of our builds. Put on one zero, their energies agreed within 0.13 meV per atom in nine of ten, but about one magnetic run in fifty ended in another state."}}, "run_times": {"relaxation_and_ground_state": ["The learned potential PET-MAD, first guess at the structure, which DFT may not use (40 atoms): 16 s on 4 vCPUs (AMD EPYC).", "Our DFT code, r²SCAN+rVV10 single point, 2 runs (40 atoms): 7 s (9 k-points) and 15 s (12 k-points, spin-polarised) on 16 vCPUs (AMD EPYC).", "Our DFT code, r²SCAN+rVV10 relaxation, 2 runs (40 atoms): 21 s (48 k-points, 2 steps) and 23 s (12 k-points, 8 steps) on 16 vCPUs (AMD EPYC).", "Our DFT code, r²SCAN+rVV10 single point with band energies, 3 runs (40 atoms, 12 k-points): from 25 s (bands at 30 k-points) to 36 s (bands at 57 k-points) on 16 vCPUs (AMD EPYC), summing to 95 s.", "Our DFT code, r²SCAN+rVV10+SOC single point with band energies (40 atoms, 9 k-points, bands at 13 k-points): 44 s on 16 vCPUs (AMD EPYC).", "Together these used 56 vCPU-minutes."]}}